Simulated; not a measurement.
{"formula": "TlFeHfS3", "space_group": "Cmcm", "property": "magnetic ground state among collinear orders", "method": {"name": "r²SCAN", "program": "dft", "known_error": "On metals of V to Ni other than oxides and halides in our tests, it told rightly whether a magnet has a net moment or is an antiferromagnet in 82 of 96, made strong magnets' net moments 14% too large on average, and gave moments to 13 of 22 that have no magnetic order. Its competing phases and elements may have used any of our builds. Put on one zero, their energies agreed within 0.13 meV per atom in nine of ten, but about one magnetic run in fifty ended in another state."}, "notes": ["The moments are spins alone, and a site's is that within a sphere whose radius is about 0.4 of its atom's shortest bond.", "A label such as S1 counts that element's sites, in the structure's order.", "The values with spin–orbit coupling rest on a further run, with no atom moved and the spins started along c. All the others leave it out.", "Plain r²SCAN's moments in the antiferromagnetic metals that we tested were about right where the measured ones are large, but 1 to 2 μB too high where those are about 2 μB or less. Plain r²SCAN also gives moments, small or large, to many metals that have no magnetic order.", "Without a U, r²SCAN can turn an insulating sulfide or selenide with moments into a metal, as r²SCAN did GaV₄S₈ in our tests, though most such metals had no gap in HSE06 either.", "r²SCAN puts the magnetic metals Cr, Fe and Co too low in energy beside many of their compounds, so this crystal's energy above the hull may be too high."], "caution": "Some of these results are doubtful; see the notes after them.", "values": {"magnetic_order": "antiferromagnetic", "kind_of_order_is_decided_in_this_method": false, "net_moment_μB_per_formula_unit": 0.0, "site_moments_μB": {"Fe": [2.79, -2.79], "Hf": [0.11, -0.11], "S1": [0.07, -0.07], "S2": [0.03, -0.03]}, "with_spin_orbit": {"sizes_of_spin_moments_μB": {"Fe": 2.79}}, "without_it_on_the_same_k_points": {"sizes_of_spin_moments_μB": {"Fe": 2.79}}, "list_of_orders": [{"order": "the ground state's order (spins opposed in none of the Fe–Fe pairs at 3.70 Å, none at 4.96 Å, none at 7.40 Å and all at 7.45 Å)", "energy_meV_per_magnetic_atom": -0.9}, {"order": "parallel spins", "energy_meV_per_magnetic_atom": 0}, {"order": "spins opposed in half of the Fe–Fe pairs at 3.70 Å, none at 4.96 Å, all at 7.40 Å and 3/4 at 7.45 Å", "energy_meV_per_magnetic_atom": 7.0}, {"order": "spins opposed in half of the Fe–Fe pairs at 3.70 Å, none at 4.96 Å, all at 7.40 Å and 1/4 at 7.45 Å", "energy_meV_per_magnetic_atom": 7.8}, {"order": "spins opposed in all of the Fe–Fe pairs at 3.70 Å, none at 4.96 Å, none at 7.40 Å and half at 7.45 Å", "energy_meV_per_magnetic_atom": 14.6}]}, "structure": {"cell": {"a": 3.702, "b": 14.403, "c": 9.713}, "sites": [["Tl", "4c", 0, 0.2563, 0.25], ["Fe", "4c", 0, 0.5355, 0.25], ["Hf", "4a", 0, 0, 0], ["S", "4c", 0, 0.9373, 0.25], ["S", "8f", 0, 0.3801, 0.5498]], "relaxed_in": "r²SCAN", "starting_structure": "a calculated one from the Alexandria database"}, "ground_state": {"method": "r²SCAN", "program": "dft", "energy_above_hull_meV_per_atom": 35}, "notes_on_the_results": {"notes": ["By their coarse meshes of k-points, the list's energies can be several meV off.", "The magnetic order is undecided, since the lowest states are too close to rank with confidence. One of them has a net moment of 3.0 μB per formula unit, and the values are for another. Spins are parallel out to 7.40 Å, and opposed in all of the Fe–Fe pairs at 7.44 Å and in all at 8.07 Å. The spins form alternating (012) layers, 2.3 Å apart.", "This is the lowest state found from 14 collinear starts. The list's distances and energies, per Fe, are from rougher runs with fewer k-points, on the structure relaxed from parallel spins. With the two compared states relaxed and with the full k-points, this state lies 1.1 meV per Fe below parallel spins. The list leaves out further states, from +20 up."]}}